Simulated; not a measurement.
{"formula": "Ni2Sc2O7", "space_group": "Fd-3m", "property": "point defect", "of": {"defect": "Sc on Ni's site"}, "method": {"name": "HSE06 supercell at one k-point, with the atoms held where r²SCAN left them after a search in PBEsol, and corrected for its size", "program": "VASP 6.6.1, with our DFT code for the band gap and the permittivities, and pydefect 0.10.1 for the correction", "known_error": "This sort of defect wasn't checked systematically, but donors' levels deeper than 0.1 eV were 0.3 eV from measured ones on average, and anion vacancies' 0.5 eV; it binds localised holes less deeply than our study in r²SCAN, by up to 2 eV in the widest gaps."}, "notes": ["Charges from +1 to −1 were calculated, in a supercell of 88 atoms whose images lie 9.4 Å apart. There, at one mean-value k-point, away from Γ, VASP relaxed eight defect structures with PBEsol, and then, with r²SCAN, the best at each charge that the defect held. A relaxation stops, often at its first step in the second functional, once it is predicted to gain under 4 meV more in the first or 8 meV in the second, and that gain is counted. One that runs out of steps may have up to 50 meV left. The size correction (after Kumagai and Oba) uses a static permittivity of 22.", "Where Sc has a partly filled d or f shell, its levels are less sure, since its structures and spins come from semilocal functionals, and a hybrid too can misplace such a shell.", "Only the nearest neighbours are listed, so longer bonds may be left out. The host's Ni may turn high-spin beside a defect, which wasn't sought, so lower states may have been missed."], "values": {"host_band_gap_eV": 2.0, "stable_charges": [0, -1], "further_charges_may_be_stable": true, "transition_levels": [{"charges": "0/-1", "above_valence_band_eV": 0.52, "below_conduction_band_eV": 1.49}]}, "structure": {"origin_choice": 2, "cell": {"a": 9.449}, "sites": [["Ni", "16c", 0, 0, 0], ["Sc", "16d", 0.5, 0.5, 0.5], ["O", "8b", 0.375, 0.375, 0.375], ["O", "48f", 0.335, 0.125, 0.125]], "relaxed_in": "r²SCAN", "starting_structure": "a guess, made by putting other elements into another crystal's structure, and relaxing or resizing it with learned potentials"}, "ground_state": {"method": "r²SCAN", "program": "our DFT code", "energy_above_hull_meV_per_atom": 0, "magnetic_order": "none"}, "notes_on_the_results": {"notes": ["VASP then ran HSE06 on three of the defect's structures and on the perfect cell, with the atoms held. Those are the states that were stable in r²SCAN or might become so, with any other spin that lay lowest in PBEsol but that neither of the two could hold, and the hybrid hasn't tested any other charge. The valence-band top is the perfect cell's highest level, moved by r²SCAN's step from its k-point to the true top, and the gap of 2.0 eV is HSE06's by our DFT code.", "As the Fermi level rises through the gap, the defect's charge goes from 0 to −1. (0/−1) lies 0.52 eV above the valence-band top and 1.49 eV below the conduction-band bottom. No positive state was found to be stable in the gap (but no starting structure put a second hole into the first one's distortion).", "Counting from the valence-band top, the study from r²SCAN's energies, in the same gap, has (0/−1) at 0.28 eV. That study's energy at a charge of 0 isn't plain r²SCAN's, whose self-interaction tends to spread a carrier. The trapped hole's energy is taken from its orbital, as calculated in the same structure without that carrier.", "At a charge of −1, it has 6 O at 2.01 Å, where Ni had 6 O at 1.85 Å. At a charge of 0, with one unpaired electron and 41% of the atoms' spin on one O, it has 6 O at 2.01 to 2.05 Å, where Ni had 6 O at 1.85 Å.", "The remaining notes are on the crystal's structure and ground state.", "At its size, the gap in r²SCAN is typically 20 to 40% too narrow, by our tests, and can be under half the real one."]}, "run_times": {"this_property": ["Our DFT code, r²SCAN single point (22 atoms, 4×4×4 k-mesh): 8 s on 4 vCPUs (Intel Xeon).", "Our DFT code, HSE06 single point (22 atoms, 4×4×4 k-mesh): 49 s on 16 vCPUs (Intel Xeon).", "Our DFT code, r²SCAN single point with band energies (22 atoms, 5×5×5 k-mesh, bands at 4 k-points): 10 s on 4 vCPUs (Intel Xeon).", "Our DFT code, r²SCAN DFPT Γ-point phonons, permittivity and Born charges with their ground state (22 atoms, 5×5×5 k-mesh, further k-points of its own for the field's response): 97 s on 16 vCPUs (Intel Xeon).", "pydefect, finite-size charge corrections, 13 runs: 2 to 3 s each on 4 vCPUs, summing to 31 s.", "Its runs, timed or not, include those on the perfect crystal, and the semilocal search for the defect's structures."]}}